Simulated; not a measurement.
{"formula": "Ti5Si3", "space_group": "P6_3/mcm", "property": "the elastic constants, and the bulk, shear and Young's moduli, in HSE06", "method": {"name": "small strains in HSE06, starting from the crystal as relaxed in HSE06", "program": "dft", "run_in": "HSE06", "as_run": ["The DFT code strained the relaxed crystal in HSE06. Its stresses are corrected for a coarse k-mesh by runs of r²SCAN. r²SCAN has next to no gap there, so a second coarse mesh checks that correction."], "in_general": "The crystal is relaxed in HSE06, with D3 dispersion if its ground state is in HSE06+D3 or has layers, chains or molecules, and strained slightly along each independent direction, in its magnetic order. Each cell's atoms are relaxed on a coarse k-mesh, and r²SCAN's change of stress on a fine one corrects for that, except in magnetic, correlated or nearly gapless insulators. The moduli are Hill's means at 0 K. The DFT code relaxes the crystal and each strained cell's atoms, and gives the stresses. Our own scripts combine them and fit the constants.", "caveats": ["Those differ slightly, which adds to the error of any difference between the runs, and can by itself fail a check."]}, "structure": {"cell": {"a": 7.413, "c": 5.093}, "sites": [["Ti", "4d", "1/3", "2/3", 0], ["Ti", "6g", 0.2504, 0, 0.25], ["Si", "6g", 0.6079, 0, 0.25]], "relaxed_in": "HSE06", "starting_structure": "a measured one from the Crystallography Open Database"}, "values": {"bulk_modulus_in_HSE06_in_GPa": 157, "shear_modulus_in_HSE06_in_GPa": 111, "Young's_modulus_in_HSE06_in_GPa": 269}, "notes_on_the_results": {"notes": ["The DFT code strained the relaxed crystal in HSE06. Its stresses are corrected for a coarse k-mesh by runs of r²SCAN. r²SCAN has next to no gap there, so a second coarse mesh checks that correction.", "Elastic constants in GPa (atoms relaxed under strains of about 2%, x along a and y in the plane of a and b): C₁₁ = 320, C₁₂ = 122, C₁₃ = 56.0, C₃₃ = 314, C₄₄ = 109.", "A polycrystal, by Hill's mean: bulk modulus 157 GPa, shear modulus 111 GPa, Young's modulus 269 GPa, Poisson's ratio 0.22.", "With 80 k-points on the coarse mesh in place of 45, the bulk and shear moduli are 157 and 111 GPa, and single strains' stiffnesses move by up to 1%.", "Held at HSE06's lattice and not its own, and with its atoms relaxed, r²SCAN gives a bulk modulus of 156 GPa and a shear modulus of 105 GPa."], "on_the_method": {"caveats": ["With 80 k-points on the coarse mesh in place of 45, the bulk and shear moduli are 157 and 111 GPa, and single strains' stiffnesses move by up to 1%."]}}, "run_times": {"this_calculation": ["r²SCAN relaxation in a fixed cell for the elastic constants, 5 runs (16 atoms, 704 k-points): from 22 s (4 steps) to 76 s (5 steps) on 16 vCPUs, summing to 4.6 min.", "HSE06 relaxation in a fixed cell for the elastic constants, 4 runs (16 atoms, 45 k-points): from 2.1 min (5 steps) to 5.4 min (6 steps) on 16 vCPUs, summing to 14 min.", "r²SCAN single point for the elastic constants, 8 runs (16 atoms): from 17 s (45 k-points) to 28 s (80 k-points) on 4 vCPUs (Intel Xeon), summing to 2.9 min.", "r²SCAN single point for the elastic constants, 4 runs (16 atoms, 704 k-points): 4 to 16 s each on 16 vCPUs (AMD EPYC), summing to 44 s.", "HSE06 single point for the elastic constants, 4 runs (16 atoms, 80 k-points): 51 s to 2.2 min each on 16 vCPUs (AMD EPYC), summing to 6.4 min.", "Together these used 7.1 vCPU-hours."]}}